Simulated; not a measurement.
{"formula": "Sc2Te2S2O13", "space_group": "P-1", "property": "electric field gradients and quadrupole couplings", "method": {"name": "r²SCAN", "program": "dft", "known_error": "In our tests on 74 crystals, 83 quadrupole couplings of various elements lay typically 10% from the measured ones, and within 25% four times in five, though small ones can be far off."}, "notes": ["The gradients are for atoms at rest. Vzz is the tensor's principal value of largest size. A coupling is the size of eQVzz/h, for the isotope's tabulated quadrupole moment Q (Stone, IAEA, INDC(NDS)-0833, 2021). A site's number counts its element's sites in the structure's order.", "Spin–orbit coupling is left out, which can move the gradients at and beside Te. In our tests it moved some heavy elements' by next to nothing, and Bi's in Bi₂Se₃ by over half.", "The remaining notes are on the crystal's structure and ground state.", "The gap in r²SCAN is typically 20 to 30% too narrow, by our tests."], "caution": "Some of these results are doubtful; see the notes after them.", "structure": {"cell": {"a": 5.188, "b": 7.993, "c": 12.944, "alpha": 89.32, "beta": 87.74, "gamma": 72.42}, "sites": [["Sc", "2i", 0.0925, 0.2326, 0.3809], ["Sc", "2i", 0.2318, 0.2272, 0.8742], ["Te", "2i", 0.4383, 0.5771, 0.3696], ["Te", "2i", 0.4571, 0.4415, 0.1184], ["S", "2i", 0.1155, 0.0834, 0.1278], ["S", "2i", 0.2681, 0.0746, 0.6206], ["O", "2i", 0.0453, 0.1913, 0.2232], ["O", "2i", 0.1071, 0.9872, 0.894], ["O", "2i", 0.1161, 0.5932, 0.1335], ["O", "2i", 0.1522, 0.9354, 0.5943], ["O", "2i", 0.1447, 0.1645, 0.7171], ["O", "2i", 0.152, 0.2022, 0.044], ["O", "2i", 0.2088, 0.2099, 0.5375], ["O", "2i", 0.2502, 0.5686, 0.5717], ["O", "2i", 0.299, 0.3974, 0.3351], ["O", "2i", 0.369, 0.9409, 0.1406], ["O", "2i", 0.3876, 0.4044, 0.9598], ["O", "2i", 0.4112, 0.418, 0.7694], ["O", "2i", 0.4371, 0.9966, 0.3695]], "relaxed_in": "r²SCAN", "starting_structure": "a guess, made by putting other elements into another crystal's structure, and relaxing or resizing it with learned potentials"}, "values": {"sites": {"Sc1": {"Vzz_1e21_V_per_m2": 2.09, "asymmetry": 0.96, "Vzz_axis": "at 86° to its shortest bond (to O)", "isotope": "45Sc", "quadrupole_coupling_size_MHz": 11.1, "highest_NQR_line_MHz": 2.15}, "Sc2": {"Vzz_1e21_V_per_m2": -4.44, "asymmetry": 0.88, "Vzz_axis": "towards a neighbouring O", "isotope": "45Sc", "quadrupole_coupling_size_MHz": 23.6, "highest_NQR_line_MHz": 4.64}, "Te1": {"Vzz_1e21_V_per_m2": -50.5, "asymmetry": 0.24}, "Te2": {"Vzz_1e21_V_per_m2": -54.8, "asymmetry": 0.4}, "S1": {"Vzz_1e21_V_per_m2": 1.03, "asymmetry": 0.96, "isotope": "33S", "quadrupole_coupling_size_MHz": 1.73, "highest_NQR_line_MHz": 0.989}, "S2": {"Vzz_1e21_V_per_m2": 0.62, "asymmetry": 0.79, "isotope": "33S", "quadrupole_coupling_size_MHz": 1.03, "highest_NQR_line_MHz": 0.568}, "O1": {"Vzz_1e21_V_per_m2": 14.1, "asymmetry": 0.12, "isotope": "17O", "quadrupole_coupling_size_MHz": 8.74, "highest_NQR_line_MHz": 2.62}, "O2": {"Vzz_1e21_V_per_m2": 14.2, "asymmetry": 0.19, "isotope": "17O", "quadrupole_coupling_size_MHz": 8.77, "highest_NQR_line_MHz": 2.61}, "O3": {"Vzz_1e21_V_per_m2": 11.7, "asymmetry": 0.12, "isotope": "17O", "quadrupole_coupling_size_MHz": 7.22, "highest_NQR_line_MHz": 2.16}, "O4": {"Vzz_1e21_V_per_m2": 13.8, "asymmetry": 0.04, "isotope": "17O", "quadrupole_coupling_size_MHz": 8.57, "highest_NQR_line_MHz": 2.57}, "O5": {"Vzz_1e21_V_per_m2": 13.8, "asymmetry": 0.13, "isotope": "17O", "quadrupole_coupling_size_MHz": 8.52, "highest_NQR_line_MHz": 2.55}, "O6": {"Vzz_1e21_V_per_m2": 13.9, "asymmetry": 0.01, "isotope": "17O", "quadrupole_coupling_size_MHz": 8.62, "highest_NQR_line_MHz": 2.59}, "O7": {"Vzz_1e21_V_per_m2": 13.9, "asymmetry": 0.14, "isotope": "17O", "quadrupole_coupling_size_MHz": 8.57, "highest_NQR_line_MHz": 2.56}, "O8": {"Vzz_1e21_V_per_m2": 10.5, "asymmetry": 0.45, "isotope": "17O", "quadrupole_coupling_size_MHz": 6.52, "highest_NQR_line_MHz": 1.89}, "O9": {"Vzz_1e21_V_per_m2": 10.7, "asymmetry": 0.22, "isotope": "17O", "quadrupole_coupling_size_MHz": 6.64, "highest_NQR_line_MHz": 1.98}, "O10": {"Vzz_1e21_V_per_m2": 14.0, "asymmetry": 0.05, "isotope": "17O", "quadrupole_coupling_size_MHz": 8.66, "highest_NQR_line_MHz": 2.6}, "O11": {"Vzz_1e21_V_per_m2": 9.41, "asymmetry": 0.92, "isotope": "17O", "quadrupole_coupling_size_MHz": 5.82, "highest_NQR_line_MHz": 1.56}, "O12": {"Vzz_1e21_V_per_m2": -9.92, "asymmetry": 0.98, "isotope": "17O", "quadrupole_coupling_size_MHz": 6.14, "highest_NQR_line_MHz": 1.63}, "O13": {"Vzz_1e21_V_per_m2": 13.9, "asymmetry": 0.13, "isotope": "17O", "quadrupole_coupling_size_MHz": 8.6, "highest_NQR_line_MHz": 2.57}}}, "ground_state": {"method": "r²SCAN", "program": "dft", "energy_above_hull_meV_per_atom": 0, "magnetic_order": "none"}, "notes_on_the_results": {"notes": ["Where the asymmetry is near 1, Vzz's sign and axis say little."]}, "run_times": {"this_property": ["r²SCAN single point with electric field gradients (38 atoms, 96 k-points): 42 s on 16 vCPUs (Intel Xeon)."]}}